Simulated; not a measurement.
{"formula": "BaCu2SiSeS3", "space_group": "P1", "property": "dielectric response", "method": {"name": "r²SCAN perturbation theory, at 0 K", "program": "dft", "known_error": "In our tests against measurements, in r²SCAN, electronic permittivities over 5, in transition metals' compounds, were typically 16% too high (12 crystals), and static ones under 20 in those compounds were 13% off (10, mostly measured at room temperature)."}, "notes": ["Our six compounds of Cu had electronic permittivities 15 to 38% too high.", "The indices and the reflectance, at normal incidence, hold well below the gap and above the vibrations, and the polarisability is by Clausius and Mossotti's relation. A single permittivity is a mean over directions, and the single index and the reflectance follow from the mean electronic permittivity. The principal indices are listed lowest first, and the birefringence is their spread.", "Tensors have x along a and y in the plane of a and b, and a Born tensor is that of the atom at its site's listed position, with a row for each direction of the field. An element's sites are numbered in the structure's order.", "The listed frequencies are harmonic, at Γ and transverse, with each degenerate set given once. Stability away from Γ wasn't calculated.", "The static permittivity is for a cell that keeps its shape, so it leaves out any part from a piezoelectric strain.", "The remaining notes are on the crystal's structure and ground state.", "r²SCAN puts Cu's and Ag's filled d levels too high, so such a compound's gap is typically 0.6 to 1.1 eV too narrow, and can close."], "caution": "Some of these results are doubtful; see the notes after them.", "structure": {"cell": {"a": 6.054, "b": 6.127, "c": 6.465, "alpha": 62.36, "beta": 80.13, "gamma": 60.09}, "sites": [["Ba", "1a", 0, 0, 0], ["Cu", "1a", 0.2113, 0.6539, 0.5994], ["Cu", "1a", 0.763, 0.4903, 0.3891], ["Si", "1a", 0.4966, 0.017, 0.4874], ["Se", "1a", 0.5123, 0.6314, 0.8092], ["S", "1a", 0.1663, 0.3917, 0.4798], ["S", "1a", 0.4911, 0.9528, 0.1918], ["S", "1a", 0.8251, 0.0584, 0.5011]], "relaxed_in": "r²SCAN", "starting_structure": "a calculated one from the Open Quantum Materials Database"}, "values": {"static_permittivity": 9.6, "electronic_permittivity": 5.78, "ionic_permittivity": 3.82, "refractive_index": 2.4, "principal_refractive_indices": [2.207, 2.479, 2.515], "birefringence": 0.308, "reflectance_below_the_gap": 0.17, "electronic_polarisability_Å3_per_formula_unit": 26.9, "static_permittivity_tensor": [[9.53, 0.16, -0.05], [0.16, 9.33, 0.27], [-0.05, 0.27, 9.95]], "electronic_permittivity_tensor": [[6.14, 0.01, 0.1], [0.01, 6.32, -0.07], [0.1, -0.07, 4.88]], "born_charges_e": [{"site": "Ba", "mean": 2.76, "tensor": [[2.67, -0.33, -0.03], [-0.33, 2.4, 0], [-0.1, 0.05, 3.22]]}, {"site": "Cu1", "mean": 0.56, "tensor": [[0.81, -0.06, 0.17], [-0.14, 0.63, -0.1], [0.13, -0.07, 0.22]]}, {"site": "Cu2", "mean": 0.61, "tensor": [[0.81, -0.17, 0.13], [-0.05, 0.68, 0.07], [0.09, 0.03, 0.35]]}, {"site": "Si", "mean": 2.83, "tensor": [[3.09, 0.01, -0.43], [-0.01, 3.24, 0.18], [-0.17, 0.05, 2.15]]}, {"site": "Se", "mean": -1.7, "tensor": [[-1.48, 0.21, 0.35], [0.2, -1.95, 0.31], [0.09, 0.11, -1.66]]}, {"site": "S1", "mean": -1.63, "tensor": [[-1.48, 0.5, 0.08], [0.55, -2.23, 0.3], [0.14, 0.31, -1.17]]}, {"site": "S2", "mean": -1.82, "tensor": [[-2.01, -0.18, -0.1], [-0.14, -1.56, -0.59], [-0.01, -0.23, -1.89]]}, {"site": "S3", "mean": -1.62, "tensor": [[-2.41, 0.03, -0.18], [-0.08, -1.21, -0.18], [-0.17, -0.24, -1.22]]}], "infrared_active_frequencies_cm-1": [42, 47, 68, 83, 85, 100, 128, 134, 146, 172, 177, 200, 203, 236, 277, 321, 332, 342, 451, 490, 509], "permittivity_that_each_adds": [0.28, 0.48, 0.07, 0.13, 0.09, 0.86, 0.06, 0.28, 0.39, 0.09, 0.22, 0.04, 0.01, 0.09, 0.03, 0.03, 0.09, 0.04, 0.15, 0.21, 0.18], "other_optical_frequencies_cm-1": [], "highest_polar_longitudinal_frequency_cm-1": 533}, "ground_state": {"method": "r²SCAN", "program": "dft", "energy_above_hull_meV_per_atom": 36, "magnetic_order": "none"}, "notes_on_the_results": {"notes": ["The k-mesh may be coarse for the vibrations. It wasn't refined further, since a small error in their forces would change the static permittivity by under 4%.", "Of the 3.82 that the ions add to the mean permittivity, 0.86 comes from the vibration at 100 cm⁻¹ (kinetic energy 50% Ba, 17% Se, 14% Cu and 13% S), 0.48 from that at 47 cm⁻¹ (42% Cu, 23% Ba, 23% Se and 10% S) and 0.39 from that at 146 cm⁻¹ (38% S, 28% Se, 19% Ba and 14% Cu). The lowest vibration that adds 0.1 or more is at 42 cm⁻¹ (41% Ba, 39% Cu and 11% S), and adds 0.28. The polar vibrations' mean frequency, weighted by what each adds and taken over inverse squares, is 82 cm⁻¹.", "The lowest optical vibration's kinetic energy is 41% Ba, 39% Cu and 11% S, and the highest one's 60% Si and 40% S.", "The remaining notes are on the crystal's structure and ground state.", "The crystal's relaxation moved far from the starting structure."]}, "run_times": {"this_property": ["r²SCAN DFPT Γ-point phonons, permittivity and Born charges with their ground state (8 atoms, 100 k-points, further k-points of its own for the field's response): 78 s on 16 vCPUs (Intel Xeon)."]}}